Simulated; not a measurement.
{"formula": "MnAl", "space_group": "Pnma", "property": "magnetic moments under pressure", "method": {"name": "r²SCAN, from cells of slightly less and more volume with the shape and atoms relaxed, at 0 K", "program": "dft", "known_error": "In our tests of r²SCAN on three strongly magnetic metals, the net moment's fall with pressure was within 12% of the measured one in two of them, but three times too small in YFe₂, and in 29 crystals whose d ln m/d ln V was 1 or more, another meta-GGA found no magnetic order in half, and typically differed by a factor of two in the rest."}, "notes": ["r²SCAN can give V, Cr or Mn moments that are too large, or that the real metal lacks, and may then make it far too soft. In one test, on ten metals in which a third or more of the atoms were of those elements and had at least 1 μB, three bulk moduli were 24 to 43% below the measured ones, and the rest within 18%.", "The remaining notes are on the crystal's structure and ground state.", "r²SCAN can give a metal moments that are too large, or that the real one lacks, and can choose the wrong order.", "r²SCAN's large moments on Mn made several metals' volumes over 5% too large in our tests."], "caution": "The crystal's structure or ground state is in some doubt; see the notes after the results.", "structure": {"cell": {"a": 4.898, "b": 4.354, "c": 5.239}, "sites": [["Mn", "4c", 0.1112, 0.25, 0.1276], ["Al", "4c", 0.0973, 0.25, 0.6259]], "relaxed_in": "r²SCAN", "starting_structure": "a calculated one from the Alexandria database"}, "values": {"log_moment_slope_with_log_volume": 0.94, "hydrostatic_bulk_modulus_GPa": 97.4}, "ground_state": {"method": "r²SCAN", "program": "dft", "energy_above_hull_meV_per_atom": 44, "magnetic_order": "ferromagnetic"}, "notes_on_the_results": {"notes": ["With 2% less and more volume (steps of 0.02 in ln V), and the shape and atoms relaxed, in the same magnetic order, the pressure changes by +1.99 and −1.91 GPa, which is a bulk modulus of 97.4 GPa. Each 1% of volume changes a by 0.33%, b by 0.29% and c by 0.38%.", "The integral of the spin density's size, which is 1.79 μB per atom, changes by −1.97% when squeezed and by +1.77% when stretched, so d ln m/d ln V is 0.94. The net moment changes by −0.060 and +0.051 μB per formula unit.", "The remaining notes are on the crystal's structure and ground state.", "The crystal lies 44 meV per atom above another structure of this formula, one from the Materials Project in space group P4/mmm."]}, "run_times": {"this_property": ["r²SCAN relaxation in a fixed cell, 6 runs (8 atoms, 784 k-points, spin-polarised): from 14 s (4 steps) to 21 s (3 steps) on 16 vCPUs, summing to 99 s."]}}